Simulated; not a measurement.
{"formula": "CsPbF3", "space_group": "R3c", "property": "piezoelectric response", "method": {"name": "r²SCAN, from the Berry phases and stresses of strained cells, the Born charges and the vibrations at Γ, at 0 K", "program": "dft", "known_error": "In our tests of r²SCAN on three crystals like wurtzite, d₃₃ was 2 to 20% from the measured one, and a soft crystal's coefficients, or those whose electrons' and atoms' parts largely cancel, can be much further off."}, "notes": ["The coefficients are the independent ones of one domain, in Voigt's notation, with x along a and y in the plane of a and b. e is for a held strain, and d for a free crystal. Both change sign in the inverted crystal.", "The values leave out spin–orbit coupling.", "The remaining notes are on the crystal's structure and ground state.", "Without spin–orbit coupling, the gap in r²SCAN of a halide of Tl or Pb is typically about 10% too narrow.", "With spin–orbit coupling a gap in r²SCAN is usually too narrow, so it needn't be nearer the real one than the gap without."], "caution": "Some of these results are doubtful; see the notes after them.", "values": {"largest_longitudinal_e_C_per_m2": 0.9, "largest_longitudinal_d_pC_per_N": null, "largest_shear_d_pC_per_N": null, "size_of_hydrostatic_d_pC_per_N": 9.3, "largest_longitudinal_g_mV_m_per_N": 331, "largest_thickness_coupling_k2_percent": 12.8, "largest_shear_thickness_coupling_k2_percent": 29.6, "largest_clamped_film_e31f_C_per_m2": 1.07, "largest_harvesting_figure_GPa": 7.9, "e_C_per_m2": {"e15": 0.34, "e22": 0.61, "e31": 0.59, "e33": 0.05}, "d_pC_per_N": null, "elastic_constants_GPa": {"C11": 47.4, "C12": 38.6, "C13": 23.2, "C33": 39.9, "C44": 8.0, "C14": -0.5}}, "structure": {"cell": {"a": 6.911, "c": 16.019}, "sites": [["Cs", "6a", 0, 0, 0], ["Pb", "6a", 0, 0, 0.2495], ["F", "18b", 0.04, 0.4622, 0.008]], "relaxed_in": "r²SCAN", "starting_structure": "a measured one from the Crystallography Open Database"}, "ground_state": {"method": "r²SCAN", "program": "dft", "energy_above_hull_meV_per_atom": 0, "magnetic_order": "none"}, "notes_on_the_results": {"notes": ["Strain coefficients, for a free crystal, as calculated but too unsure to count: d₁₅ = 34.9, d₂₂ = 67.0, d₃₁ = 9.5 and d₃₃ = −9.8 pC/N.", "The longitudinal e is largest in size along (x, y, z) = (0.00, 0.91, 0.41), at +0.90 C/m². Of that, −0.03 comes from the electrons with the atoms held, and +0.93 from the atoms' shifts, to which the vibration at 171 cm⁻¹ (95% F, by kinetic energy) gives +0.50.", "A plate's most nearly longitudinal thickness vibration has a coupling k² of up to 12.8%, with the plate's normal along (x, y, z) = (0.00, 0.88, 0.48). Along it, the static permittivity with the cell held is 13.9, and the stiffness against stretching is 45 GPa. A shear thickness vibration's k² is up to 29.6%, with the normal along a. Its motion is along (x, y, z) = (0.00, −0.57, 0.82), with an e of 0.63 C/m² in size and a stiffness at zero field of 7.3 GPa. The static permittivity along that normal is 14.5.", "In a film that its substrate holds in the plane, the transverse coefficient e₃₁,f, which is the charge on its faces for a stretch in the plane, is up to 1.07 C/m² in size, with the film's normal along (x, y, z) = (0.00, 0.99, 0.15). With that normal, e₃₁,f is −1.07 C/m² for a stretch along (x, y, z) = (1.00, 0.00, 0.00), against −0.47 for one across that. Of the −1.07, −0.06 comes from the electrons with the atoms held, and −1.01 from the atoms' shifts, to which the vibration at 171 cm⁻¹ (95% F, by kinetic energy) gives −0.59. The harvesting figure e₃₁,f²/ε is up to 7.9 GPa, with the normal along (x, y, z) = (0.00, 0.97, 0.24), where the film's relative permittivity is 16.4.", "The strain coefficients d are too unsure to count one by one, since together they would change by more than a quarter with C₁₁, C₂₂, … C₆₆ each 1 GPa stiffer and the vibrations stiffer by their likely error. Most of that change comes from the vibrations, the lowest of which is at 59 cm⁻¹. So stiffened, the largest longitudinal d would be 52.1 pC/N and the largest shear coefficient would be 98.4 pC/N. A plate's largest voltage coefficient g is less sensitive, and is 331 mV m/N in size, with the field along (x, y, z) = (0.00, 0.96, 0.27). The hydrostatic coefficient, which is the polarisation that an equal pressure on all sides gives, is less sensitive, and is 9.3 pC/N in size. For a field along the polar axis, in whichever sense gives the larger result, the least of the three principal strain coefficients is −9.5 pC/N.", "Those oversensitive figures came out as follows: the largest longitudinal d 71.5 pC/N and the largest shear coefficient 138.6 pC/N."]}, "run_times": {"this_property": ["r²SCAN DFPT Γ-point phonons, permittivity and Born charges with their ground state (10 atoms, 50 k-points, further k-points of its own for the field's response): 18 s on 16 vCPUs (AMD EPYC).", "r²SCAN single point with Berry-phase polarisation, 5 runs (10 atoms, 4×4×4 k-mesh): 9 to 13 s each on 4 vCPUs (AMD EPYC), summing to 60 s.", "Together these used 8.8 vCPU-minutes."]}}